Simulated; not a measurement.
{"formula": "CrMn4Co10Si5", "space_group": "R-3m", "property": "plasma frequency and Fermi velocity", "method": {"name": "r²SCAN", "program": "The DFT code and BoltzTraP2 26.3.1", "known_error": "In our tests on 28 metals, its plasma frequencies missed the measured ones by 13% in the median and were mostly too high, most of all in the magnets Fe and FeSn, at 1.7 and 2.6 times the measured."}, "notes": ["BoltzTraP2 interpolated the bands from 1938 irreducible k-points. The sums over the Fermi surface are at 300 K, without spin–orbit coupling. The plasma frequency is Drude's, unscreened. All electrons are taken to have one mean free path λ, which isn't calculated. Correlations that make electrons heavier are left out.", "These are the figures of the magnetic order that is given, and can change much with that order.", "The remaining notes are on the crystal's structure and ground state.", "r²SCAN can give a metal moments that are too large, or that the real one lacks, and can choose the wrong order."], "structure": {"cell": {"a": 3.949, "c": 48.37}, "sites": [["Cr", "3a", 0, 0, 0], ["Mn", "6c", 0, 0, 0.2], ["Mn", "6c", 0, 0, 0.4], ["Co", "6c", 0, 0, 0.0499], ["Co", "6c", 0, 0, 0.15], ["Co", "6c", 0, 0, 0.2501], ["Co", "6c", 0, 0, 0.3499], ["Co", "6c", 0, 0, 0.4499], ["Si", "3b", 0, 0, 0.5], ["Si", "6c", 0, 0, 0.1002], ["Si", "6c", 0, 0, 0.3002]], "relaxed_in": "r²SCAN", "starting_structure": "a calculated one from the Materials Project"}, "values": {"plasma_frequency_eV": 3.02, "rms_fermi_velocity_1e5_m_per_s": 3.84, "resistivity_times_mean_free_path_1e-16_ohm_m2": 22.3, "lowest_plasma_frequency_eV": 2.1, "highest_plasma_frequency_eV": 3.39, "resistivity_times_mean_free_path_along_best_axis_1e-16_ohm_m2": 17.9, "resistivity_times_mean_free_path_along_worst_axis_1e-16_ohm_m2": 44.4, "spin_polarisation_of_current_percent": 100}, "ground_state": {"method": "r²SCAN", "program": "dft", "energy_above_hull_meV_per_atom": 0, "magnetic_order": "ferromagnetic"}, "notes_on_the_results": {"notes": ["The plasma frequency is 3.39 eV in the ab plane and 2.10 along c, with a root mean square of 3.02.", "The resistivity times λ is 17.9 × 10⁻¹⁶ Ω m² in the ab plane and 44.4 along c, with a harmonic mean of 22.3.", "The mean plasma frequency is 3.02 eV for the majority spin and 0.00 eV for the minority spin, which add in squares. In these sums the two spins have 0.26 and 0.00 states per eV and atom. With one relaxation time, the current's spin polarisation is 100%, in favour of the majority spin."]}, "run_times": {"this_property": ["r²SCAN single point with band energies, 24 runs (20 atoms, 1,323 k-points, spin-polarised): from 48 s (bands at 133 k-points) to 3.3 min (bands at 160 k-points) on 16 vCPUs, summing to 35 min.", "BoltzTraP2, band interpolation and Boltzmann transport, 5 runs (20 atoms): from 6 s (17 bands, 40 irreducible k-points) to 32 s (19 bands, 1,938 irreducible k-points) on 4 vCPUs (Intel Xeon), summing to 66 s.", "Together these used 9.5 vCPU-hours."]}}